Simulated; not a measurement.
{"formula": "BaLaCuCoO5", "space_group": "P4mm", "property": "band gap and magnetic moments under pressure", "method": {"name": "r²SCAN+U (U = 2.3 eV on Co), from cells of slightly less and more volume with the shape and atoms relaxed, at 0 K", "program": "dft", "known_error": "In our tests of r²SCAN on nine mostly stiff crystals without moments, the gap's dE/d ln V was on average 1.0 eV from the measured one and its dE/dP 7 meV per GPa, though a soft crystal's error per GPa can be many times that, and those tests say nothing of a magnet's slopes."}, "notes": ["The remaining notes are on the crystal's structure and ground state.", "r²SCAN+U can choose the wrong magnetic order, or give one to a crystal that really has none."], "caution": "Some of these results are doubtful; see the notes after them.", "structure": {"cell": {"a": 3.944, "c": 7.744}, "sites": [["Ba", "1a", 0, 0, 0], ["La", "1a", 0, 0, 0.4837], ["Cu", "1b", 0.5, 0.5, 0.2546], ["Co", "1b", 0.5, 0.5, 0.741], ["O", "1b", 0.5, 0.5, 0.9701], ["O", "2c", 0.5, 0, 0.2761], ["O", "2c", 0.5, 0, 0.6791]], "relaxed_in": "r²SCAN+U (U = 2.3 eV on Co)", "starting_structure": "a calculated one from the Open Quantum Materials Database"}, "values": {"gap_slope_with_pressure_meV_per_GPa": 1.9, "gap_slope_with_log_volume_eV": -0.23, "least_direct_gap_slope_with_log_volume_eV": -0.2, "log_moment_slope_with_log_volume": 0.18, "hydrostatic_bulk_modulus_GPa": 123}, "ground_state": {"method": "r²SCAN+U", "program": "dft", "energy_above_hull_meV_per_atom": 0, "band_gap_eV": 0.4, "magnetic_order": "antiferromagnetic"}, "notes_on_the_results": {"notes": ["With 1% less and more volume (steps of 0.01 in ln V), and the shape and atoms relaxed, in the same magnetic order, the pressure changes by +1.27 and −1.19 GPa, which is a bulk modulus of 123 GPa. Each 1% of volume changes a by 0.21% and c by 0.57%.", "The r²SCAN+U gap changes by +2 meV when squeezed and by −2 meV when stretched, so dE/d ln V is −0.23 eV and dE/dP is 1.9 meV per GPa.", "The least direct gap changes by +1 meV when squeezed and by −3 meV when stretched, so its dE/d ln V is −0.20 eV and its dE/dP is 1.6 meV per GPa. The two sides differ, so that slope is rough.", "The integral of the spin density's size, which is 0.47 μB per atom, changes by −0.19% when squeezed and by +0.18% when stretched, so d ln m/d ln V is 0.18.", "A slope of under 1 eV in the volume is within the method's error, so even its sign is unsure.", "The remaining notes are on the crystal's structure and ground state.", "The crystal has moments on Cu, which has no U, and in our tests on such compounds the gap in r²SCAN+U was typically a third of HSE06's."]}, "run_times": {"this_property": ["r²SCAN+U relaxation in a fixed cell, 5 runs (18 atoms, 147 k-points, spin-polarised): from 15 s (1 step) to 33 s (6 steps) on 16 vCPUs (AMD EPYC), summing to 1.9 min.", "r²SCAN+U single point with band energies, 3 runs (18 atoms, 147 k-points, bands at 20 k-points, spin-polarised): 16 to 18 s each on 16 vCPUs (AMD EPYC), summing to 52 s.", "Together these used 43 vCPU-minutes."]}}